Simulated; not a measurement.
{"film": "amorphous GeO₂", "gas": "NH₃", "method": "Plane-wave PAW DFT in VASP 6.6.1, at Γ, in fixed periodic cells with one neutral molecule or atom of the gas. The learned potential PET-MAD-S 1.6, with D3, proposed the sites and paths, and chose the optimiser's steps. Any structure here was then relaxed on r²SCAN+rVV10's own forces, with a cutoff of 400 eV and VASP's standard PAW datasets for most non-metals. Those settings also gave the vibrations, and leave multiple bonds such as N₂'s about 1% too long. Energies are single points at those structures, with more accurate datasets and a cutoff of 600 eV, in r²SCAN+rVV10, rev-vdW-DF2, PBE0-D3(BJ) and r²SCAN. The last lacks long-range dispersion, and any of them may prefer another site or path than the first's. Spin is assumed to be absent. Energies have no zero-point or thermal term, unless they say so.", "cells": "The film is modelled by 6 periodic cells, with no surface, which were chosen from 11 for a low energy and a wide gap. First the learned potential PET-MAD-S 1.6 quenched them from the melt at a median of about 60 K/ps, with springs to keep hot anions from pairing. r²SCAN, in an earlier build of our DFT code, then aged each by keeping whichever of over 100 local disturbances lowered it, and r²SCAN+rVV10 relaxed it to zero stress. This case tried 5 of them, with their atoms relaxed again in VASP.", "check_against_measurements": "This case has no verdict of its own. r²SCAN+rVV10's medians, with zero-point energy, were compared with measurements by marks that were set beforehand. Plain, melt-quenched amorphous SiO₂ passes, against silica glass. For He, Ne, H₂, O₂, Ar and N₂ the barriers to diffusion are off by 0.11 eV (14%) on average, and the permeabilities, at 200 to 1,000 °C, by a factor of 5. With Kr too, the permeabilities' activation energies are off by 0.16 eV (19%). Ar's barriers are too high, and O₂'s and N₂'s too low. SiO₂ of ordinary density that was built by bond switching is too open: its permeabilities are about 30 times too high, and their activation energies just miss their mark of 25%. A looser set of four barriers to diffusion, whose real films may differ from these cells, is off by 44%, and misses its mark of 35%. He's in amorphous ZrSiO₄ is within 1%, and water's is too low by under 10% in SiO₂ and by about a quarter in porous SiCOH, but H₂'s in hydrogenated carbon is six times too high. Against membranes that probably have pores or defects, with no mark, the activation energies of He and H₂ in SiC:H are six to eight times too high, and in the most methylated SiCOH, He's is about 20% too high and CO₂'s a third of the measured one. So a deposited film may pass a gas far more easily than these cells do.", "known_errors": "These are of the barrier to permeation in r²SCAN+rVV10, with percentages of the values' mean size. A case's cells scatter by 0.42 eV (37%) on average, as a standard deviation, so a median of five is itself rough. In cells of 22 films, nearly all of light elements, eight k-points or single points in a second code (our DFT code) each moved it by under 0.01 eV (under 1%) on average. Relaxing at the final settings moved it by 0.02 eV (1%), mostly through one cell that fell by a fifth. In the learned potential, eight copies of the cell with one molecule lowered it by 0.04 eV (3%) on average, and by up to 0.12 eV, in the 20 that converged. A harder search from another seed gave the same value, to 0.03 eV, in 24 of 28 cells, a lower one in two, a higher one in one, and no path in one. ", "film_alone": {"atoms_in_a_cell": {"Ge": 36, "O": 72}, "density_g_per_cm3": 3.62, "median_gap_at_Γ_eV": {"r²SCAN+rVV10": 3.68, "rev-vdW-DF2": 3.05, "PBE0-D3(BJ)": 5.77, "r²SCAN": 3.72}}, "definitions": "A cell's path is the lowest that was found on which the gas can go on without end, in any one direction, through the periodic film. A window is a narrow place between two voids, and a top is a maximum of the energy along a path. The barrier to permeation is the highest top's energy minus the free gas's, and is negative where the whole path lies below that. The barrier to diffusion is that top's energy minus the cell's lowest site's, for a gas that has come to equilibrium among the sites. The gas has to stay whole, with no new covalent bond, though it may bind to a metal's ion, and H₂O, NH₃, HF and H₂ to any cation. Nothing here includes pinholes, cracks, grain boundaries, pores wider than a cell or transport after a reaction, any of which can carry far more in a real film. The potential searched the windows, dropping any hop in which the gas reacts, and it alone shows that a path joins up. DFT converged those of its tops that could be the highest, and their rivals, and then relaxed to both sides of the highest. A ring is a loop of the film's bonds at that top. The gas is followed in straight lines from the top to the minima on both sides, and may cross the smallest ring well before or after the top, which counts only if that ring is still whole. A larger ring is also named if one was found around the gas at the top. A top's lowest vibration is taken for the one along the path, and is left out. The gas's vibrations are harmonic, with the film held. One whose force constant is negative or under 0.05 eV/Å² is listed as soft, and is raised to that wherever it's used. The film's strain energy is that of its atoms as they stand, with the gas taken away, minus the relaxed film's. Two of the film's atoms count as bonded up to 0.33 Å beyond their covalent radii's sum, but not a metal to a metal, Si or Ge, nor two cations that only share an edge. A bond is listed as broken or made only if their distance also changes by more than 0.5 Å.", "cells_with_a_value": 5, "doubts": ["Some of these results are doubtful; see the notes after them."], "median_barrier_to_permeation_eV": {"r²SCAN+rVV10": 0.09, "rev-vdW-DF2": 0.14, "PBE0-D3(BJ)": 0.26, "r²SCAN": 0.34}, "methods_with_dispersion_agree_on_that": {"on_the_sign": true, "spread_eV": 0.17, "as_a_percent_of_r²SCAN+rVV10's": 189}, "median_barrier_to_diffusion_eV": {"r²SCAN+rVV10": 1.37, "rev-vdW-DF2": 1.42, "PBE0-D3(BJ)": 1.38, "r²SCAN": 1.39}, "r²SCAN+rVV10's_medians_with_the_gas's_zero-point_energy_eV": {"permeation": 0.21, "diffusion": 1.36}, "rough_permeability": {"about": "By transition-state theory at each cell's highest top alone: (kT/h) × (q_top/q_gas) × exp(−E/kT) × L²/(3V) ÷ RT. E is the barrier to permeation with no zero-point energy, L the path's repeat and V the cell's volume. q_top is the partition function of the gas's vibrations there, less the lowest, and q_gas the free ideal gas's in a unit volume, both from the bottoms of their wells. Every method takes r²SCAN+rVV10's vibrations. For a dilute gas, the flux through a film is this times the difference in pressure, divided by the thickness. It leaves out other paths and tops, tunnelling, the film's own motion and any change in the film on heating. It's therefore uncertain by a power of ten at best, and by many where the barrier is high, the film is cold or the cells differ. At 25 °C the median cell's lowest site would be half full at about 1e-8 Pa, above which the gas isn't dilute and this may not hold.", "median_log10_of_mol_per_m_s_Pa": {"25 °C": {"r²SCAN+rVV10": -18.8, "rev-vdW-DF2": -19.6, "PBE0-D3(BJ)": -21.7, "r²SCAN": -23.1}, "200 °C": {"r²SCAN+rVV10": -17.7, "rev-vdW-DF2": -18.1, "PBE0-D3(BJ)": -19.5, "r²SCAN": -20.3}, "400 °C": {"r²SCAN+rVV10": -17.0, "rev-vdW-DF2": -17.3, "PBE0-D3(BJ)": -18.2, "r²SCAN": -18.9}}, "r²SCAN+rVV10's_in_each_cell": {"25 °C": [-15.1, -9.7, -20.9, -18.8, -19.7], "200 °C": [-15.1, -11.1, -19.2, -17.7, -18.1], "400 °C": [-15.0, -11.7, -18.3, -17.0, -17.2]}}, "by_cell": {"cell 1": {"search": "The potential tried 70 windows and relaxed 55 hops among 59 sites, in 40,414 force calls. The path repeats after 12.7 Å. DFT was run at 2 of its 12 tops, and at 2 of rival paths.", "highest_top": {"energy_above_the_free_gas_eV": {"r²SCAN+rVV10": -0.09, "rev-vdW-DF2": 0.03, "PBE0-D3(BJ)": 0.12, "r²SCAN": 0.19}, "r²SCAN+rVV10": {"it_is": "a converged saddle", "zero-point_energy_above_the_free_gas's_eV": 0.09, "gas's_wavenumbers_per_cm": [160, 180, 260, 400, 440, 1190, 1630, 1640, 3440, 3540, 3550], "gas's_bonds_Å": [1.019, 1.02, 1.02], "nearest_contacts_Å": "H···O 2.16, H···O 2.18, H···O 2.39, H···O 2.62, H···O 2.84, H···O 2.86", "gas's_Bader_charge": 0.05, "from_its_centre_to_the_untouched_film's_nearest_atom_Å": 1.67, "film's_largest_move_Å": "O 1.36", "film's_strain_energy_eV": 0.68, "film's_bonds_changed": "none", "gas's_atoms_from_its_centre_Å": "N -0.02 0.06 -0.03; H -0.47 -0.76 -0.44; H 0.98 -0.08 -0.16; H -0.18 -0.02 0.98", "film's_atoms_within_4_Å_of_that_centre": "O -2.82 0.06 0.38; O 1.87 -1.75 -1.24; Ge 0.47 2.65 -1.27; Ge -2.50 1.47 -0.67; O -1.20 2.61 -0.78; O 0.96 1.53 -2.52; O 0.18 0.14 3.10; O 1.60 2.68 0.09; O -0.64 -1.65 -2.65; O -1.36 2.41 1.97; Ge 1.11 -1.84 -2.83; O 1.71 -2.85 1.37; O -2.72 0.97 -2.34; Ge -1.10 1.32 3.33; Ge 2.07 -3.23 -0.29"}}, "barrier_to_diffusion_eV": {"r²SCAN+rVV10": 1.27, "rev-vdW-DF2": 1.31, "PBE0-D3(BJ)": 1.36, "r²SCAN": 1.32}, "the_step_across_that_top_in_r²SCAN+rVV10": {"gas's_move_Å": 1.7, "film's_largest_move_Å": 0.9, "smallest_ring_found_that_the_gas_passes_through": "Ge₁₁O₁₁", "top_above_the_minima_on_its_two_sides,_at_the_relaxations'_settings_eV": [0.4, 0.59]}}, "cell 2": {"search": "The potential tried 70 windows and relaxed 76 hops among 70 sites, in 59,366 force calls. The path repeats after 11.8 Å. DFT was run at 6 of its 10 tops, and at 11 of rival paths.", "highest_top": {"energy_above_the_free_gas_eV": {"r²SCAN+rVV10": -0.29, "rev-vdW-DF2": -0.25, "PBE0-D3(BJ)": -0.26, "r²SCAN": -0.09}, "r²SCAN+rVV10": {"it_is": "a converged saddle", "zero-point_energy_above_the_free_gas's_eV": 0.03, "gas's_wavenumbers_per_cm": ["soft", 110, 120, 160, 160, 1030, 1640, 1640, 3440, 3560, 3570], "gas's_bonds_Å": [1.018, 1.019, 1.02], "nearest_contacts_Å": "H···O 2.38, H···O 2.54, H···O 2.80, H···O 2.93, H···O 3.16, H···O 3.28", "gas's_Bader_charge": 0.0, "from_its_centre_to_the_untouched_film's_nearest_atom_Å": 2.97, "film's_largest_move_Å": "O 0.08", "film's_strain_energy_eV": 0.01, "film's_bonds_changed": "none", "gas's_atoms_from_its_centre_Å": "N 0.05 -0.04 0.03; H -0.86 -0.32 0.38; H 0.13 0.96 0.22; H 0.02 -0.13 -0.99", "film's_atoms_within_4_Å_of_that_centre": "O -0.62 1.91 2.26; O 1.80 -2.25 -1.41; O 2.44 1.62 -1.45; O -2.51 -2.19 0.86; O 0.42 -0.40 3.42; O -0.63 -3.61 -0.66; O -1.91 3.11 -0.89; Ge 0.54 -3.33 -1.93; Ge -0.40 1.11 3.79"}}, "barrier_to_diffusion_eV": {"r²SCAN+rVV10": 1.16, "rev-vdW-DF2": 1.11, "PBE0-D3(BJ)": 1.09, "r²SCAN": 1.13}, "the_step_across_that_top_in_r²SCAN+rVV10": {"gas's_move_Å": 3.3, "film's_largest_move_Å": 0.5, "smallest_ring_found_that_the_gas_passes_through": "Ge₁₀O₁₀", "larger_ring_found_around_the_gas_at_the_top": "Ge₁₁O₁₁", "top_above_the_minima_on_its_two_sides,_at_the_relaxations'_settings_eV": [0.67, 0.85]}}, "cell 3": {"search": "The potential tried 70 windows and relaxed 89 hops among 86 sites, in 54,856 force calls. The path repeats after 11.8 Å. DFT was run at 1 of its 10 tops, and at 5 of rival paths.", "highest_top": {"energy_above_the_free_gas_eV": {"r²SCAN+rVV10": 0.15, "rev-vdW-DF2": 0.35, "PBE0-D3(BJ)": 0.3, "r²SCAN": 0.42}, "r²SCAN+rVV10": {"it_is": "a converged saddle", "zero-point_energy_above_the_free_gas's_eV": 0.17, "gas's_wavenumbers_per_cm": [200, 440, 530, 860, 980, 1370, 1500, 1630, 3290, 3400, 3490], "gas's_bonds_Å": [1.022, 1.024, 1.026], "nearest_contacts_Å": "H···O 1.69, N···Ge 1.96, H···O 1.97, H···O 2.22, H···O 2.44, H···O 2.45", "gas's_Bader_charge": 0.18, "from_its_centre_to_the_untouched_film's_nearest_atom_Å": 1.79, "film's_largest_move_Å": "O 0.84", "film's_strain_energy_eV": 1.81, "film's_bonds_changed": "none", "gas's_atoms_from_its_centre_Å": "N -0.04 -0.05 -0.01; H -0.20 0.70 -0.69; H -0.20 0.25 0.96; H 0.95 -0.30 -0.10", "film's_atoms_within_4_Å_of_that_centre": "Ge -1.11 -1.66 -0.33; O -0.26 0.87 -2.37; O 0.15 -2.45 0.74; O 0.92 -0.27 2.49; O -2.38 -0.53 -1.11; O 1.46 2.05 0.93; O -1.14 1.98 1.99; O -0.70 -2.38 -1.89; Ge 0.95 -2.02 2.21; Ge 2.10 0.96 2.17; Ge -1.98 0.46 -2.47; Ge 0.02 3.02 1.17; O -2.34 -2.55 0.57; O -0.75 3.43 -0.32; O 2.03 2.22 -2.22; O 3.48 0.27 1.42; Ge 0.48 2.30 -3.07"}}, "barrier_to_diffusion_eV": {"r²SCAN+rVV10": 1.37, "rev-vdW-DF2": 1.49, "PBE0-D3(BJ)": 1.4, "r²SCAN": 1.39}, "the_step_across_that_top_in_r²SCAN+rVV10": {"gas's_move_Å": 4.3, "film's_largest_move_Å": 1.2, "smallest_ring_found_that_the_gas_passes_through": "Ge₇O₇", "top_above_the_minima_on_its_two_sides,_at_the_relaxations'_settings_eV": [1.23, 1.04]}}, "cell 4": {"search": "The potential tried 70 windows and relaxed 106 hops among 86 sites, in 82,532 force calls. The path repeats after 11.9 Å. DFT was run at 2 of its 20 tops, and at 14 of rival paths. It found a dip beside the highest, and so searched on beyond that.", "highest_top": {"energy_above_the_free_gas_eV": {"r²SCAN+rVV10": 0.09, "rev-vdW-DF2": 0.14, "PBE0-D3(BJ)": 0.26, "r²SCAN": 0.34}, "r²SCAN+rVV10": {"it_is": "a converged saddle", "zero-point_energy_above_the_free_gas's_eV": 0.12, "gas's_wavenumbers_per_cm": [190, 200, 350, 550, 620, 1190, 1620, 1640, 3440, 3550, 3560], "gas's_bonds_Å": [1.018, 1.019, 1.02], "nearest_contacts_Å": "H···O 2.07, H···O 2.17, H···O 2.42, H···O 2.47, N···Ge 2.49, H···Ge 2.76", "gas's_Bader_charge": 0.1, "from_its_centre_to_the_untouched_film's_nearest_atom_Å": 2.01, "film's_largest_move_Å": "O 0.68", "film's_strain_energy_eV": 1.09, "film's_bonds_changed": "none", "gas's_atoms_from_its_centre_Å": "N -0.06 -0.02 0.02; H 0.50 -0.80 -0.31; H -0.13 0.66 -0.74; H 0.47 0.42 0.77", "film's_atoms_within_4_Å_of_that_centre": "O -1.86 1.61 0.17; Ge -2.37 0.09 0.94; O 1.57 -1.43 1.87; O 0.14 -2.84 -0.23; O -2.43 -1.64 0.63; Ge -1.59 -2.60 -0.56; O -1.94 0.32 2.65; O -1.62 -1.95 -2.17; O 0.77 1.83 -2.72; Ge 1.11 -3.02 1.22; Ge -2.08 3.13 0.98"}}, "barrier_to_diffusion_eV": {"r²SCAN+rVV10": 2.0, "rev-vdW-DF2": 1.91, "PBE0-D3(BJ)": 2.01, "r²SCAN": 1.99}, "the_step_across_that_top_in_r²SCAN+rVV10": {"gas's_move_Å": 1.7, "film's_largest_move_Å": 0.7, "smallest_ring_found_that_the_gas_passes_through": "Ge₉O₉", "top_above_the_minima_on_its_two_sides,_at_the_relaxations'_settings_eV": [0.05, 0.78]}}, "cell 5": {"search": "The potential tried 70 windows and relaxed 87 hops among 81 sites, in 56,137 force calls. The path repeats after 16.8 Å. DFT was run at 5 of its 24 tops, and at 3 of rival paths.", "highest_top": {"energy_above_the_free_gas_eV": {"r²SCAN+rVV10": 0.16, "rev-vdW-DF2": 0.32, "PBE0-D3(BJ)": 0.29, "r²SCAN": 0.44}, "r²SCAN+rVV10": {"it_is": "a converged saddle", "zero-point_energy_above_the_free_gas's_eV": 0.12, "gas's_wavenumbers_per_cm": [240, 280, 300, 440, 560, 1190, 1610, 1670, 3440, 3530, 3580], "gas's_bonds_Å": [1.017, 1.017, 1.02], "nearest_contacts_Å": "H···O 1.84, H···O 2.12, H···O 2.22, H···O 2.37, H···O 2.38, H···O 2.47", "gas's_Bader_charge": 0.06, "from_its_centre_to_the_untouched_film's_nearest_atom_Å": 2.21, "film's_largest_move_Å": "O 0.50", "film's_strain_energy_eV": 0.68, "film's_bonds_changed": "none", "gas's_atoms_from_its_centre_Å": "N 0.00 -0.01 -0.07; H -0.16 -0.87 0.46; H 0.90 0.37 0.21; H -0.71 0.64 0.29", "film's_atoms_within_4_Å_of_that_centre": "O -2.12 0.16 -1.68; Ge -0.65 0.83 -2.51; O 1.16 2.38 0.84; O -1.63 2.17 0.71; O 1.13 1.00 -2.40; O -1.73 -2.38 0.10; O 2.75 -0.71 -0.82; O 1.62 -1.77 1.74; Ge -2.26 -1.57 -1.40; O 1.08 -2.80 -0.74; Ge 2.40 -2.11 0.18; Ge 2.22 -0.39 -2.46; Ge -0.33 3.09 1.44; Ge -0.39 -3.51 -0.13; O -1.18 -2.44 -2.48; O -3.73 0.33 0.58; O -1.19 2.49 -2.64; O 1.27 0.43 3.64; Ge -3.37 2.07 0.52"}}, "barrier_to_diffusion_eV": {"r²SCAN+rVV10": 1.39, "rev-vdW-DF2": 1.42, "PBE0-D3(BJ)": 1.38, "r²SCAN": 1.41}, "the_step_across_that_top_in_r²SCAN+rVV10": {"gas's_move_Å": 2.4, "film's_largest_move_Å": 0.6, "smallest_ring_found_that_the_gas_passes_through": "Ge₁₁O₁₁", "top_above_the_minima_on_its_two_sides,_at_the_relaxations'_settings_eV": [0.44, 0.38]}}}, "notes_on_the_results": {"doubts": ["The search in cell 1 stopped at its limit, so a lower path is more likely to have been missed there.", "The search in cell 2 stopped at its limit, so a lower path is more likely to have been missed there.", "The search in cell 3 stopped at its limit, so a lower path is more likely to have been missed there.", "The search in cell 4 stopped at its limit, so a lower path is more likely to have been missed there.", "The search in cell 5 stopped at its limit, so a lower path is more likely to have been missed there."]}, "run_times": ["r²SCAN+rVV10 relaxation and vibrations of the free gas, in VASP (4 atoms): 650 s on 16 vCPUs (Intel Xeon).", "single points in r²SCAN+rVV10, then rev-vdW-DF2, then r²SCAN, then PBE0-D3(BJ), in VASP, 16 runs (4 to 112 atoms): 165 to 6,606 s each on 16 vCPUs (AMD EPYC, Intel Xeon).", "r²SCAN+rVV10 relaxation of the film alone, in VASP, 14 runs (108 atoms): 609 to 7,235 s each on 16 vCPUs (AMD EPYC, Intel Xeon).", "the search for sites and paths with the learned potential PET-MAD-S 1.6, 5 runs (112 atoms): 8,903 to 12,823 s each on 16 vCPUs (AMD EPYC, Intel Xeon).", "r²SCAN+rVV10 relaxation of the gas at a site, in VASP, 16 runs (112 atoms): 388 to 972 s each on 16 vCPUs (AMD EPYC, Intel Xeon).", "r²SCAN+rVV10 search for the saddle at a top, in VASP, 52 runs (112 atoms): 698 to 10,415 s each on 16 vCPUs (AMD EPYC, Intel Xeon).", "r²SCAN+rVV10 relaxations from both sides of the highest top, in VASP, 5 runs (112 atoms): 2,499 to 4,293 s each on 16 vCPUs (AMD EPYC).", "single points in r²SCAN+rVV10, in VASP, 10 runs (108 atoms): 491 to 1,208 s each on 16 vCPUs (AMD EPYC, Intel Xeon).", "r²SCAN+rVV10 vibrations of the gas in the held film, in VASP, 10 runs (112 atoms): 2,585 to 4,674 s each on 16 vCPUs (AMD EPYC, Intel Xeon).", "r²SCAN+rVV10 second search for a saddle, with the electrons converged to 1e-7 eV, in VASP, 3 runs (112 atoms): 2,388 to 4,220 s each on 16 vCPUs (AMD EPYC)."]}